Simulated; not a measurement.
{"series": "The size of B on a site of N in metals", "what_changes": "the host", "about": "These values are gathered from the members' own records, and the series may have further members that aren't given here. A pair of members is compared in the methods that have both. The methods disagree on it if two put it in opposite orders, each by more than any stated margin, and it's otherwise too close to tell if one is within that margin. Signs are counted likewise. A percentage is null where the mean size is within the margin. Agreement between methods doesn't show that they're right.", "quantities": [{"quantity": "the relaxation volume, in Å³", "methods_and_checks": ["Plane-wave PAW DFT, from supercells' stresses, with each method on its own lattice. On about 4×4×4 k-points the main method (PBEsol, or RPBE in Fe, Co and Ni) missed 63 measured volumes of solutes and vacancies in elemental metals by just over 25% of their mean size on average, with every clear sign right, which narrowly fails a mark that was set beforehand. It was worst in iron and for both vacancies that were checked, whose contractions came out about twice the measured ones. No compound was checked. The series' departures from straight lines depend on the k-mesh, and are unsure."], "members": [{"member": "WC-type TaN", "PBEsol": 3.3, "r²SCAN": 3.8, "RPBE": 3.8}, {"member": "rock-salt TiN", "PBEsol": 3.0, "r²SCAN": 3.2, "RPBE": 3.2}, {"member": "rock-salt ZrN", "PBEsol": 4.6, "r²SCAN": 4.9, "RPBE": 4.8}], "agreement": {"margin": 0.7, "all methods": {"on_each_member's_sign": {"agree": 3, "disagree": 0}, "on_each_pair's_order": {"agree": 2, "disagree": 0, "too_close_to_tell": 1}}, "r²SCAN against PBEsol": {"on_each_member's_sign": {"agree": 3, "disagree": 0}, "on_each_pair's_order": {"agree": 2, "disagree": 0, "too_close_to_tell": 1}, "mean_difference": 0.333, "mean_absolute_difference_as_percent_of_the_mean_size": 9.2, "mean_absolute_difference_in_changes_between_members_as_percent_of_their_mean_size": 18.7}, "RPBE against PBEsol": {"on_each_member's_sign": {"agree": 3, "disagree": 0}, "on_each_pair's_order": {"agree": 2, "disagree": 0, "too_close_to_tell": 1}, "mean_difference": 0.3, "mean_absolute_difference_as_percent_of_the_mean_size": 8.3, "mean_absolute_difference_in_changes_between_members_as_percent_of_their_mean_size": 18.7}}}]}